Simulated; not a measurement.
{"formula": "CoSi", "space_group": "P2_13", "property": "the elastic constants, and the bulk, shear and Young's moduli", "method": {"name": "small strains, starting from the crystal as relaxed in r²SCAN+rVV10", "program": "our DFT code", "run_in": "r²SCAN+rVV10", "as_run": ["Our DFT code strained the relaxed crystal, in r²SCAN+rVV10."], "in_general": "The cell is strained slightly along each independent direction, its atoms are relaxed, and the elastic constants are read from the stresses, in the ground state's own method and magnetic order. The moduli are Hill's means for a dense polycrystal at 0 K. They say how a perfect crystal gives at first, and nothing of when it yields or breaks. Our DFT code, VASP or ABINIT gives the forces and stresses, and our own scripts fit the constants to them. Outside our DFT code they also relax the atoms, and they correct VASP's stress for its cutoff."}, "notes": ["Our DFT code strained the relaxed crystal, in r²SCAN+rVV10."], "structure": {"cell": {"a": 4.375}, "sites": [["Co", "4a", 0.1041, 0.1041, 0.1041], ["Si", "4a", 0.4063, 0.4063, 0.4063]], "relaxed_in": "r²SCAN+rVV10", "starting_structure": "a measured one from the Crystallography Open Database"}, "values": {"bulk_modulus_in_GPa": 251, "shear_modulus_in_GPa": 135, "Young's_modulus_in_GPa": 344}, "notes_on_the_results": {"notes": ["Elastic constants in GPa (atoms relaxed under strains of about 2%): C₁₁ = 428, C₁₂ = 163, C₄₄ = 137.", "A polycrystal, by Hill's mean: bulk modulus 251 GPa, shear modulus 135 GPa, Young's modulus 344 GPa, Poisson's ratio 0.27."]}, "run_times": {"this_calculation": ["Our DFT code, r²SCAN+rVV10 relaxation in a fixed cell for the elastic constants, 2 runs (8 atoms, 16×16×16 k-mesh): 1.9 min (4 steps) and 4.5 min (5 steps) on 16 vCPUs."]}}